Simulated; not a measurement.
{"formula": "Sc2PdB6", "space_group": "Pbam", "property": "orbital make-up of the electronic states", "method": {"name": "r²SCAN, with Löwdin's projections of the states", "program": "our DFT code", "known_error": "In our tests on 61 crystals, our DFT code and VASP agreed within 0.05 eV on a centre and 1 point on a share nine times in ten, but another choice of orbitals often changes a share by 10 to 60% of itself, and typically moves a centre by 0.1 eV, or by 0.3 for an early metal's d and 0.7 for a metal's p."}, "notes": ["Our DFT code projects the states on free atoms' orbitals, made orthogonal by Löwdin's method, and our own script averages over energy, so counts and shares are approximate.", "A shell's centre is the mean energy of the middle 80% of its filled states, over all its element's atoms, and its marks are the means around their 10% and 90% points. Its count includes its share of the bonds, so a formally empty shell has one too.", "Energies are from the Fermi level, and states are counted down to −12 eV, or −17 for Sc 3d and B 2p. A shell may have gaps between its marks, so its centre is a mean and needn't be a level. Weight in a distant band can pull a mark far out, and the centre too.", "Densities of states are of both spins, and are converged to about 5%, except beside narrow peaks and in dips. Those at the Fermi level are averaged over about 0.1 eV, so beside a steep edge they take in its tail.", "The rest of the states lies in shells that aren't named, such as most elements' outer s, or in no orbital, as between the atoms. Most metals' empty p shells aren't projected on, so their neighbours' counts and shares take in part of that weight.", "The d shell of Sc is wide enough to take in part of the neighbours' states, so its weight in the filled states and at the Fermi level can be too high."], "structure": {"cell": {"a": 8.939, "b": 11.227, "c": 3.503}, "sites": [["Sc", "4g", 0.0545, 0.1272, 0], ["Sc", "4g", 0.177, 0.4148, 0], ["Pd", "4g", 0.1434, 0.6811, 0], ["B", "4h", 0.0185, 0.2877, 0.5], ["B", "4h", 0.0543, 0.5622, 0.5], ["B", "4h", 0.1009, 0.9734, 0.5], ["B", "4h", 0.1355, 0.8213, 0.5], ["B", "4h", 0.2004, 0.2417, 0.5], ["B", "4h", 0.2477, 0.0772, 0.5]], "relaxed_in": "r²SCAN", "starting_structure": "a calculated one from the Open Quantum Materials Database"}, "values": {"filled_shells": {"Sc 3d": {"electrons_per_atom": 1.8, "centre_eV": -3.21, "lower_mark_eV": -8.5, "upper_mark_eV": -0.4}, "Pd 4d": {"electrons_per_atom": 8.8, "centre_eV": -4.96, "lower_mark_eV": -7.6, "upper_mark_eV": -2.2}, "B 2p": {"electrons_per_atom": 2.6, "centre_eV": -4.66, "lower_mark_eV": -9.5, "upper_mark_eV": -1.5}}, "states_at_the_fermi_level_per_eV_per_atom": 0.3, "mean_states_per_eV_per_atom_in_ranges_from_the_fermi_level": {"−1.5 to 0 eV": 0.22, "−0.3 to 0 eV": 0.3, "0 to 0.3 eV": 0.29, "0 to 1.5 eV": 0.23}, "shares_at_the_fermi_level_percent": {"Sc 3d": 38, "B 2p": 38, "Pd 4d": 19, "the rest": 6}, "states_at_the_fermi_level_per_eV_per_atom_of_its_element": {"Sc 3d": 0.51, "Pd 4d": 0.51, "B 2p": 0.17}}, "ground_state": {"method": "r²SCAN", "program": "our DFT code", "energy_above_hull_meV_per_atom": 18, "magnetic_order": "none"}, "notes_on_the_results": {"notes": ["Within 1.5 eV of the Fermi level the density of states, per eV and atom and averaged over about 0.1 eV, is highest (0.40) at −0.30 eV. It stays above half of that from −0.78 to +1.08 eV. Within 1.5 eV of the Fermi level it is lowest (0.074) at −1.05 eV."]}, "run_times": {"this_property": ["Our DFT code, r²SCAN single point with density of states (36 atoms, 160 k-points, 912-point k-mesh for the density of states): 1.8 min on 16 vCPUs (AMD EPYC)."]}}